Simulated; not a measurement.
{"title": "On bare monoclinic ZrO₂(-111), Al(C₂H₅)₃ converts the oxide: one Zr atom leaves with C₂H₅ ligands, and the rest of the reagent stays", "sort": "conversion", "process": "A model of a step in thermal atomic layer etching. Materials and reagents are varied systematically, so this pair needn't be a known or workable etch.", "surface": "bare monoclinic ZrO₂(-111). The reacting atom is one of the top Zr atoms, chosen for its low coordination. It starts with 6 O as neighbours.", "notation": "Each energy is that of its equation's right side less the left, so it's negative where energy is released. What isn't in square brackets is a gas.", "series": [{"series": "On oxides, Al(C₂H₅)₃ converts the oxide: a metal atom leaves with C₂H₅ ligands, and the rest of the reagent stays", "what_changes": "the surface", "here": "bare monoclinic ZrO₂(-111)"}], "method": {"slab": "The slab was cut from the bulk crystal, with 3 trilayers, of which the lowest is held. Its back is bare and relaxed. For this record DFT relaxed all but the 36 held atoms of the slab's 108 (Zr₃₆O₇₂), in a periodic cell of 11.97 by 12.18 Å at 114° (1.33 nm²) that is 27.5 Å high.", "dft": "Plane-wave PAW DFT in our DFT code, with a cutoff of 570 eV (around which the plane waves fade out), the Γ point alone, Gaussian smearing of 0.02 eV and a dipole correction. Each gas is one molecule in a box, at the same cutoff. Structures were converged on r²SCAN+rVV10's own forces, to 0.03 eV/Å unless a doubt says otherwise, by our optimiser, in which a learned potential only chooses the next point. Each energy is then a single point with a search for lower electronic states, magnetic ones included. The values in HSE06-D3(BJ), rev-vdW-DF2, RPBE and ωB97M-V are such single points on r²SCAN+rVV10's structures, and not those methods' own minima or saddles. RPBE has no dispersion term, so can put a state that dispersion binds, as it does a large adsorbed molecule, far too high.", "search": "Each changed surface was searched with the potential PET-MAD-S 1.6, learned from r²SCAN without spin, with D3(BJ) added, in 624 relaxations from random starts, short hot dynamics, ligands placed anew and hops of anions. Only forms in which every ligand is whole and bonded to some metal atom or the new centre, and no other metal atom has moved by over 1.6 Å, were counted. Those counts include a deeper search, from new starts and with more moves of anions, for the surface with 2 Al in place of its Zr atom, and 2 C₂H₅ adsorbed. Molecules' shapes and spins were searched with the learned potential OrbMol-v2. DFT relaxed the lowest one or few of each, and its own lowest is given. A lower form may exist."}, "known_errors": ["This sort of step hasn't been checked against measurements on surfaces.", "A search with twice the effort and another seed led DFT to a form of one of the changed surfaces over 0.1 eV lower in 11 of 46 repeated cases (by up to 1.33 eV). Those repeats were made without any deeper search. On halides, slabs with 1.5 to 2.1 times the atoms changed 12 cases' energies by 0.076 eV on average (2.1% of their mean size), and by at most 0.22. VASP, on the same structures and where it found the same total moments, changed 26 cases' energies by 0.035 eV on average (1.3% of their mean size), and by at most 0.18. A finer k-mesh changed 24 cases' energies by 0.007 eV on average (0.2% of their mean size), and by at most 0.08.", "With two or more ligands on the atom, one search alone can miss a far lower form. ", "Molecules and crystals passed our check of the changes between like cases, against measured or tabulated enthalpies, which include the vibrations that these energies lack. r²SCAN+rVV10's mean errors, with their shares of the enthalpies' mean size, were 0.17 eV (5%) for 19 sublimations of halides, 0.10 eV (9%) for 13 gaseous dimers and adducts, 0.31 eV (33%) for 9 gas reactions that each exchange two to four F for Cl (half of it from InF₃ alone) and 0.33 eV (35%) for 4 reactions that form gaseous acetylacetonates. In the first two groups its values mostly lie above the enthalpies. On r²SCAN+rVV10's structures the four shares were 4, 8, 50 and 52% in HSE06-D3(BJ); 11, 10, 39 and 46% in rev-vdW-DF2; 43, 42, 41 and 53% in RPBE; 4, 5, 35 and 24% in ωB97M-V.", "Energies are electronic ones, extrapolated to no smearing, with no zero-point, thermal or entropy terms and no spin–orbit coupling. They hold for this slab and coverage, and the slab's size wasn't varied for this case.", "These are differences between minima. No barrier was calculated, nor any decomposition of the ligands, and each gas is the one written molecule, though some would condense or form larger ones.", "A conversion counts from the free reagent and the bare surface, so it includes the binding of all that stays. The merely adsorbed reagent may lie far lower, so a negative value doesn't show that the oxide is etched."], "values": [{"quantity": "energy of the conversion", "definition": "[the starting surface] + 2 Al(C₂H₅)₃ → [the surface with 2 Al in place of its Zr atom, and 2 C₂H₅ adsorbed] + Zr(C₂H₅)₄", "eV": {"r²SCAN+rVV10": -0.82, "HSE06-D3(BJ)": -0.85, "rev-vdW-DF2": -0.27, "RPBE": 0.91, "ωB97M-V": -0.64}, "agreement": "The 4 methods with dispersion agree on the sign, and span 0.58 eV, or 71% of r²SCAN+rVV10's value. RPBE, without dispersion, has the opposite sign to r²SCAN+rVV10."}], "notes": ["In the search for the surface with 2 Al in place of its Zr atom, and 2 C₂H₅ adsorbed, the learned potential met a form 0.29 eV below its own lowest, in which a ligand broke up or bonded to another atom than a metal's, and which DFT didn't calculate. That form was passed over, so the state may be metastable."], "states": {"about": "All of these are r²SCAN+rVV10's, unless a key names another method. An atom's number is its place in the cell, and a bonded neighbour is any atom within about 1.3 times the sum of the covalent radii. A slab's gap and edges are those of the whole thin slab at its k-points, surface states and underside included, so they aren't the material's own. Where a molecule has no bound empty level, its LUMO is a state of its box. The dipole is the whole cell's, and is positive where its positive end is on top. Numbers differ from state to state. Positions are those of the reacting atom, its ligands and their bonded neighbours, or of the atoms around a vacancy, with the vacuum along +z.", "each": [{"state": "the starting surface", "formula": "Zr₃₆O₇₂", "bonded_neighbours_Å": {"Zr99": "O106 1.98, O75 2.00, O96 2.13, O78 2.26, O105 2.27, O102 2.28"}, "bonds_that_tie_it_to_the_surface_Å": {"Zr99": [1.98, 2.0, 2.13, 2.26, 2.27, 2.28]}, "bader_charges_e": {"Zr99": 2.65}, "gap_eV": {"r²SCAN+rVV10": 4.17, "HSE06-D3(BJ)": 5.26}, "band_edges_from_the_vacuum_eV": {"r²SCAN+rVV10": {"highest_filled": -6.88, "lowest_empty": -2.71}, "HSE06-D3(BJ)": {"highest_filled": -7.57, "lowest_empty": -2.31}}, "dipole_e_Å": 0.0, "positions_Å": "O75 -0.26 2.79 12.31; O78 -3.07 3.64 12.66; O96 0.11 5.24 13.88; Zr99 -1.19 3.55 13.91; O102 -2.42 1.66 14.27; O105 -2.34 5.45 14.36; O106 0.34 2.67 14.81"}, {"state": "Al(C₂H₅)₃", "formula": "AlC₆H₁₅", "bonded_neighbours_Å": {"Al1": "C9 1.96, C2 1.96, C16 1.96"}, "bader_charges_e": {"Al1": 2.32, "C16": -0.7}}, {"state": "the surface with 2 Al in place of its Zr atom, and 2 C₂H₅ adsorbed", "formula": "Al₂Zr₃₅C₄H₁₀O₇₂", "other_starts_relaxed_by_dft_lie_higher_by_eV": [0.05, 0.08, 0.21, 0.48], "bonded_neighbours_Å": {"Al108": "O105 1.71, O75 1.75, O101 1.76, O78 1.81", "Al109": "O105 1.73, O96 1.80, O104 1.86, C110 1.95"}, "bonds_that_tie_it_to_the_surface_Å": {"Al108": [1.71, 1.75, 1.76, 1.81], "Al109": [1.73, 1.8, 1.86]}, "ligands'_bonds_to_metal_atoms_Å": ["C₂H₅: C110–Al109 1.95", "C₂H₅: C117–Zr89 2.28"], "bader_charges_e": {"Al108": 2.57, "Al109": 2.5, "C110": -0.67, "C117": -0.41, "sum over the ligands": -1.32}, "gap_eV": {"r²SCAN+rVV10": 2.74, "HSE06-D3(BJ)": 3.66}, "band_edges_from_the_vacuum_eV": {"r²SCAN+rVV10": {"highest_filled": -5.78, "lowest_empty": -3.05}, "HSE06-D3(BJ)": {"highest_filled": -6.34, "lowest_empty": -2.68}}, "dipole_e_Å": -0.23, "positions_Å": "O75 -0.28 2.46 12.31; O78 -2.92 3.59 12.81; Zr89 -4.32 2.10 13.60; O96 0.46 5.98 14.63; O101 -2.30 1.45 14.18; O104 -2.10 5.68 14.44; O105 -0.32 3.37 14.74; Al108 -1.44 2.85 13.56; Al109 -0.73 4.91 15.43; C110 -0.99 5.29 17.33; C111 -1.46 6.74 17.52; H112 -1.71 4.60 17.78; H113 -0.05 5.12 17.88; H114 -1.56 7.01 18.58; H115 -0.76 7.45 17.08; H116 -2.43 6.90 17.05; C117 -4.43 2.78 15.78; C118 -5.78 3.28 16.30; H119 -3.65 3.51 16.03; H120 -4.13 1.87 16.33; H121 -6.56 2.51 16.19; H122 -6.09 4.20 15.78; H123 -5.78 3.55 17.36"}, {"state": "Zr(C₂H₅)₄", "formula": "ZrC₈H₂₀", "bonded_neighbours_Å": {"Zr1": "C9 2.22, C16 2.22, C23 2.23, C2 2.23"}, "bader_charges_e": {"Zr1": 2.15, "C2": -0.44, "C9": -0.45, "C16": -0.45, "C23": -0.44}, "homo_lumo_gap_eV": {"r²SCAN+rVV10": 4.09, "HSE06-D3(BJ)": 5.08}, "positions_Å": "Zr1 10.22 9.96 9.69; C2 10.23 9.70 7.47; C3 11.42 8.76 7.24; H4 10.33 10.62 6.88; H5 9.30 9.21 7.16; H6 12.38 9.26 7.43; H7 11.47 8.37 6.22; H8 11.40 7.89 7.90; C9 8.77 11.54 10.28; C10 7.38 10.92 10.13; H11 8.90 12.37 9.57; H12 8.92 11.96 11.28; H13 7.25 10.42 9.17; H14 6.57 11.66 10.20; H15 7.18 10.17 10.90; C16 9.57 8.04 10.60; C17 8.69 7.16 9.70; H18 10.47 7.49 10.92; H19 9.03 8.29 11.52; H20 9.22 6.86 8.78; H21 7.78 7.68 9.38; H22 8.37 6.23 10.19; C23 12.27 10.54 10.33; C24 12.64 11.75 9.46; H25 12.26 10.81 11.39; H26 13.01 9.74 10.22; H27 11.90 12.55 9.55; H28 12.70 11.49 8.40; H29 13.60 12.19 9.73"}]}, "run_times": ["r²SCAN+rVV10 relaxation in our DFT code, with the learned potential PET-MAD choosing the steps, 6 runs (108 to 123 atoms): 32 to 666 s each on 16 vCPUs (AMD EPYC, Intel Xeon).", "r²SCAN+rVV10 single point in our DFT code, with a search for lower electronic states, 6 runs (108 to 123 atoms): 66 to 194 s each on 16 vCPUs (AMD EPYC, Intel Xeon 6975P-C).", "search for low forms with the learned potential PET-MAD and D3(BJ), 3 runs (111 to 123 atoms): 2,020 to 4,091 s each on 16 vCPUs (AMD EPYC, Intel Xeon).", "search for low forms with the learned potential PET-MAD and D3(BJ), 2 runs (108 to 111 atoms): 1,792 to 2,085 s each on 32 vCPUs (AMD EPYC, Intel Xeon).", "rev-vdW-DF2 single point in our DFT code, with a search for lower electronic states, 2 runs (108 to 123 atoms): 32 to 69 s each on 16 vCPUs (AMD EPYC, Intel Xeon 6975P-C).", "RPBE single point in our DFT code, with a search for lower electronic states, 2 runs (108 to 123 atoms): 24 to 77 s each on 16 vCPUs (AMD EPYC, Intel Xeon Platinum 8488C).", "HSE06-D3(BJ) single point in our DFT code, with a search for lower electronic states (108 atoms): 20 s on one H200.", "ωB97M-V single point in our DFT code, with a search for lower electronic states (108 atoms): 36 s on one H200.", "search for a molecule's low forms with the learned potential OrbMol-v2, 2 runs (22 to 29 atoms): 101 to 229 s each on 8 vCPUs (AMD EPYC).", "r²SCAN+rVV10 relaxation of a molecule in our DFT code, with the learned potential OrbMol-v2 choosing the steps, 2 runs (22 to 29 atoms): 56 to 119 s each on 16 vCPUs (AMD EPYC).", "r²SCAN+rVV10 single point of a molecule in our DFT code, with a search for lower electronic states (22 atoms): 109 s on 8 vCPUs (AMD EPYC).", "rev-vdW-DF2 single point of a molecule in our DFT code, with a search for lower electronic states (22 atoms): 58 s on 8 vCPUs (AMD EPYC).", "RPBE single point of a molecule in our DFT code, with a search for lower electronic states (22 atoms): 29 s on 8 vCPUs (AMD EPYC).", "HSE06-D3(BJ) single point of a molecule in our DFT code, with a search for lower electronic states (22 atoms): 11 s on one H200.", "ωB97M-V single point of a molecule in our DFT code, with a search for lower electronic states (22 atoms): 29 s on one H200.", "HSE06-D3(BJ) single point in our DFT code, with a search for lower electronic states (123 atoms): 19 s on one H100.", "ωB97M-V single point in our DFT code, with a search for lower electronic states (123 atoms): 41 s on one H100.", "r²SCAN+rVV10 single point of a molecule in our DFT code, with a search for lower electronic states (29 atoms): 80 s on 16 vCPUs (AMD EPYC).", "rev-vdW-DF2 single point of a molecule in our DFT code, with a search for lower electronic states (29 atoms): 58 s on 16 vCPUs (Intel Xeon).", "RPBE single point of a molecule in our DFT code, with a search for lower electronic states (29 atoms): 38 s on 16 vCPUs (AMD EPYC).", "HSE06-D3(BJ) single point of a molecule in our DFT code, with a search for lower electronic states (29 atoms): 106 s on 16 vCPUs (AMD EPYC).", "ωB97M-V single point of a molecule in our DFT code, with a search for lower electronic states (29 atoms): 311 s on 16 vCPUs (AMD EPYC)."]}